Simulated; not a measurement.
{"formula": "BaCu2SbAs", "space_group": "P4/nmm", "property": "Mössbauer parameters", "of": {"nucleus": "121Sb"}, "method": {"name": "r²SCAN", "program": "dft", "known_error": "In our tests its isomer shifts missed 16 measured ones by 0.5 mm/s on average, and its quadrupole couplings missed 83 measured ones of various elements, three of them Sb's, by 10% in the median."}, "notes": ["The parameters are for atoms at rest. Velocities are for the γ ray of 37.13 keV. The coupling is eQVzz, for the ground level's tabulated quadrupole moment Q of −543 mb (Stone, IAEA, INDC(NDS)-0833, 2021).", "The isomer shift is against InSb, from the density at the nucleus by a straight line that is fitted to the measured shifts of 16 sites. In our tests that line put InSb itself at +0.47 mm/s, and not at zero. How well it ranks similar crystals hasn't been tested.", "Spin–orbit coupling is left out, which can move the gradients at and beside Sb. In our tests it moved some heavy elements' by next to nothing, and Bi's in Bi₂Se₃ by over half."], "values": {"sites": {"Sb": {"isomer_shift_mm_per_s": 1.25, "quadrupole_coupling_mm_per_s": -2.29, "Vzz_1e21_V_per_m2": 5.23, "asymmetry": 0, "Vzz_axis": "along c (towards a neighbouring Cu)"}}}, "structure": {"origin_choice": 2, "cell": {"a": 4.579, "c": 10.418}, "sites": [["Ba", "2c", 0.25, 0.25, 0.2585], ["Cu", "2a", 0.75, 0.25, 0], ["Cu", "2c", 0.25, 0.25, 0.6035], ["Sb", "2c", 0.25, 0.25, 0.8681], ["As", "2b", 0.75, 0.25, 0.5]], "relaxed_in": "r²SCAN", "starting_structure": "a calculated one from the Open Quantum Materials Database"}, "ground_state": {"method": "r²SCAN", "program": "dft", "energy_above_hull_meV_per_atom": 10, "magnetic_order": "none"}, "notes_on_the_results": {"notes": ["By Löwdin's projections, Sb's valence shell holds 1.57 s and 3.95 p electrons, of which the p orbital along the axis of Vzz holds 1.31 electrons, and the two across it 1.32 each on average. These counts move charge from anions to cations, so they compare only between sites with like neighbours, and to about 0.03 electron. In our tests an imbalance of under 0.2 electron followed the gradient poorly. In a few test crystals an s electron was worth about −19 mm/s of shift, and a p electron +1."]}, "run_times": {"this_property": ["r²SCAN single point with electric field gradients, 2 runs (10 atoms): 17 s (864 k-points) and 21 s (1,800 k-points) on 16 vCPUs (AMD EPYC).", "r²SCAN single point (10 atoms, 384 k-points): 29 s on 4 vCPUs (AMD EPYC).", "Together these used 12 vCPU-minutes."]}}